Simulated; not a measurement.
{"formula": "Zn3WN4", "space_group": "I-42m", "property": "electronic permittivity and Born charges", "method": {"name": "HSE06 perturbation theory, with the ions held, on the structure from r²SCAN", "program": "dft", "known_error": "In our tests of HSE06 on 19 crystals without moments, the electronic permittivity was typically 2% from the measured one, and at worst 35% too low."}, "notes": ["The indices and the reflectance, at normal incidence, hold well below the gap and above the vibrations, and the polarisability is by Clausius and Mossotti's relation. A single permittivity is a mean over directions, and the single index and the reflectance follow from the mean electronic permittivity. The principal indices are listed lowest first, and the birefringence is their spread.", "Tensors have x along a and y in the plane of a and b, and a Born tensor is that of the atom at its site's listed position, with a row for each direction of the field. An element's sites are numbered in the structure's order.", "The structure's stability wasn't tested in HSE06.", "The values leave out spin–orbit coupling.", "The remaining notes are on the crystal's structure and ground state.", "The gap in r²SCAN is typically 20 to 30% too narrow, by our tests."], "caution": "The crystal's structure or ground state is in some doubt; see the notes after the results.", "values": {"electronic_permittivity": 5.95, "refractive_index": 2.44, "principal_refractive_indices": [2.437, 2.437, 2.441], "birefringence": 0.003, "reflectance_below_the_gap": 0.175, "electronic_polarisability_Å3_per_formula_unit": 14.4, "electronic_permittivity_tensor": [[5.94, 0, 0], [0, 5.94, 0], [0, 0, 5.96]], "born_charges_e": [{"site": "Zn1", "mean": 2.23, "tensor": [[2.77, 0, 0], [0, 2.77, 0], [0, 0, 1.14]]}, {"site": "Zn2", "mean": 2.21, "tensor": [[1.95, 0.44, 0], [-0.44, 1.95, 0], [0, 0, 2.72]]}, {"site": "W", "mean": 4.11, "tensor": [[4.13, 0, 0], [0, 4.13, 0], [0, 0, 4.08]]}, {"site": "N", "mean": -2.69, "tensor": [[-2.7, -0.87, 1.0], [-0.87, -2.7, 1.0], [0.87, 0.87, -2.67]]}]}, "structure": {"cell": {"a": 4.615, "c": 9.114}, "sites": [["Zn", "2a", 0, 0, 0], ["Zn", "4d", 0, 0.5, 0.25], ["W", "2b", 0, 0, 0.5], ["N", "8i", 0.2341, 0.2341, 0.3813]], "relaxed_in": "r²SCAN", "starting_structure": "a calculated one from the Alexandria database"}, "ground_state": {"method": "r²SCAN", "program": "dft", "energy_above_hull_meV_per_atom": 11, "magnetic_order": "none"}, "notes_on_the_results": {"notes": ["The remaining notes are on the crystal's structure and ground state.", "The crystal lies 11 meV per atom above another structure of this formula, one from the Materials Project in space group Pmn2_1."]}, "run_times": {"this_property": ["HSE06 single point (8 atoms, 75 k-points): 15 s on 16 vCPUs (AMD EPYC).", "HSE06 DFPT permittivity and Born charges with their ground state (8 atoms, 75 k-points, further k-points of its own for the field's response): 43 s on 16 vCPUs (AMD EPYC).", "Together these used 15 vCPU-minutes."]}}